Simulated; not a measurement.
{"formula": "Ca2Si5N8", "space_group": "Cc", "property": "spontaneous polarisation and its reversal", "method": {"name": "r²SCAN, by the Berry phase along a path from a relaxed non-polar structure, at 0 K", "program": "The DFT code, with our own scripts for that structure, the path, the branch and the barrier", "known_error": "No measurement tests this route's polarisation, but those of 22 ferroelectric phases were typically 28% from the measured ones in our tests."}, "notes": ["The polarisation by this route is the change from the reference, a non-polar structure halfway to the reversed crystal, on the one branch that the Berry phase follows over 7 points of a path from there to the crystal, which are interpolated and not relaxed. It is the charge that this route carries, and one that moves other atoms, or turns whole molecules, can give another size or the opposite sign.", "The components add as vectors along the cell's oblique axes, and so aren't projections.", "The reference was relaxed with its symmetry held, and is given with its own axes, origin and order of sites.", "The ideal field comes from the path's steepest slope of the energy against the polarisation, with the whole crystal turning over at once. Real crystals switch at far lower fields, by moving the walls between domains, if they don't break down first.", "References were sought only in the crystal's primitive cell. An antipolar order that needs a larger cell wasn't tried, and could lie far lower, even below the crystal.", "The remaining notes are on the crystal's structure and ground state.", "The gap in r²SCAN is typically 20 to 30% too narrow, by our tests."], "caution": "Some of these results are doubtful; see the notes after them.", "structure": {"cell": {"a": 14.339, "b": 5.6, "c": 9.678, "beta": 112}, "sites": [["Ca", "4a", 0, 0.2361, 0], ["Ca", "4a", 0.1093, 0.2465, 0.6957], ["Si", "4a", 0.0571, 0.1942, 0.3511], ["Si", "4a", 0.2538, 0.0034, 0.0609], ["Si", "4a", 0.2551, 0.2904, 0.3158], ["Si", "4a", 0.3549, 0.4976, 0.124], ["Si", "4a", 0.3618, 0.208, 0.866], ["N", "4a", 0.1283, 0.01, 0.4946], ["N", "4a", 0.1306, 0.3437, 0.271], ["N", "4a", 0.2948, 0.2581, 0.1675], ["N", "4a", 0.2949, 0.0169, 0.4137], ["N", "4a", 0.3028, 0.2475, 0.6736], ["N", "4a", 0.3331, 0.486, 0.9328], ["N", "4a", 0.4803, 0.4969, 0.7156], ["N", "4a", 0.4861, 0.1395, 0.9276]], "relaxed_in": "r²SCAN", "starting_structure": "a calculated one from the Materials Project"}, "values": {"spontaneous_polarisation_μC_per_cm2": null, "switching_barrier_upper_bound_meV_per_atom": 264, "polar_well_depth_upper_bound_meV_per_atom": 66.5, "ideal_switching_field_upper_bound_MV_per_cm": 306, "polarisation_by_this_route_μC_per_cm2": 40.3, "its_components_along_the_axes_μC_per_cm2": {"a": -0.7, "c": 40.0}, "quanta_between_branches_μC_per_cm2": {"a": 63.8, "c": 43.0}, "shifts_along_the_polarisation_Å": {"Ca1": 0.12, "Ca2": 0.35, "Si1": 0.25, "Si2": 0.2, "Si3": 0.06, "Si4": 0.17, "Si5": 0.23, "N1": 0.33, "N2": 0.2, "N3": -0.18, "N4": -0.28, "N5": -0.3, "N6": -0.31, "N7": 0.28, "N8": 0.26}, "reference_band_gap_eV": 3.25, "reference_energy_above_the_crystal_meV_per_atom": 182, "reference_structure": {"space_group": "P-1", "cell": {"a": 5.536, "b": 7.533, "c": 9.762, "alpha": 108.98, "beta": 93.2, "gamma": 108.72}, "sites": [["Ca", "2i", 0.2002, 0.3897, 0.435], ["Ca", "2i", 0.2971, 0.6024, 0.1059], ["Si", "2i", 0.1361, 0.8872, 0.9436], ["Si", "2i", 0.1551, 0.095, 0.7829], ["Si", "2i", 0.1761, 0.4882, 0.7608], ["Si", "2i", 0.2541, 0.8954, 0.4854], ["Si", "2i", 0.4578, 0.1222, 0.2502], ["N", "2i", 0.0647, 0.9437, 0.611], ["N", "2i", 0.0838, 0.6494, 0.9013], ["N", "2i", 0.099, 0.6479, 0.3723], ["N", "2i", 0.119, 0.0203, 0.1283], ["N", "2i", 0.2636, 0.3461, 0.8468], ["N", "2i", 0.3774, 0.0151, 0.8683], ["N", "2i", 0.4242, 0.6235, 0.6931], ["N", "2i", 0.439, 0.056, 0.4025]]}}, "ground_state": {"method": "r²SCAN", "program": "dft", "energy_above_hull_meV_per_atom": 0, "magnetic_order": "none"}, "notes_on_the_results": {"notes": ["The polarisation is given as this route's and not as the crystal's, since the route breaks covalent bonds of N and Si, and so doesn't show that a field could reverse the crystal.", "The shifts of the crystal's sites run from the reference to the crystal, and are measured from the mean of the N atoms. The largest shift in any direction is 0.92 Å, of N.", "The path has a hump, 52% of the way from the crystal to the reference. It may be far smaller or absent on a better path, and another route could be easier. Without the hump, the barrier would be the reference's own height.", "The path has a gap at every point that was calculated.", "Another reference, in space group C2/c, lies 278 meV per atom above the crystal. Its unrelaxed path's barrier is 296 meV per atom. By that route the polarisation would be 88.8 μC/cm² along [−0.01 0 −1], since other atoms end in other places, and so more or less charge is carried across the crystal.", "Another reference, in space group P-1, lies 182 meV per atom above the crystal. Its unrelaxed path's barrier is 322 meV per atom. It gives the same polarisation.", "Another reference, in space group C2/c, lies 199 meV per atom above the crystal. Its unrelaxed path's barrier is 375 meV per atom. It gives the same polarisation.", "Another reference, in space group C2/c, lies 66.5 meV per atom above the crystal, so the polar well is at most that deep. Its unrelaxed path's barrier is 511 meV per atom. It gives the same polarisation.", "Each possible reference was also relaxed in a learned potential, PET-OMat, and where that ended far from DFT's, DFT relaxed the potential's structure too. No value here is the potential's."]}, "run_times": {"this_property": ["r²SCAN relaxation, 3 runs (30 atoms): from 2.5 min (30 k-points, 9 steps) to 3.6 min (30 k-points, 17 steps) on 4 vCPUs (Intel Xeon), summing to 9.3 min.", "r²SCAN relaxation, 3 runs (30 atoms): from 9 s (30 k-points, 2 steps) to 2.4 min (24 k-points, 28 steps) on 16 vCPUs, summing to 4.0 min.", "r²SCAN single point, 3 runs (30 atoms, 120 k-points): 46 to 99 s each on 4 vCPUs (Intel Xeon), summing to 3.5 min.", "r²SCAN single point, 2 runs (30 atoms): 8 s (98 k-points) and 22 s (120 k-points) on 16 vCPUs.", "The learned potential PET-OMat, relaxation of the possible references (30 atoms, 3 references): 22 s on 4 vCPUs (AMD EPYC).", "r²SCAN single point with band energies, 6 runs (30 atoms): from 20 s (30 k-points, bands at 5 k-points) to 74 s (36 k-points, bands at 110 k-points) on 4 vCPUs (Intel Xeon), summing to 4.5 min.", "r²SCAN single point with band energies, 4 runs (30 atoms): from 5 s (30 k-points, bands at 10 k-points) to 17 s (24 k-points, bands at 110 k-points) on 16 vCPUs, summing to 45 s.", "r²SCAN single point with Berry-phase polarisation, 19 runs (30 atoms): from 2.1 min (75 k-points) to 7.5 min (144 k-points) on 4 vCPUs (Intel Xeon), summing to 76 min.", "r²SCAN single point with Berry-phase polarisation, 13 runs (30 atoms, 75 k-points): 28 s to 2.5 min each on 16 vCPUs, summing to 13 min.", "Together these used 11 vCPU-hours."]}}